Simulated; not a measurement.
{"formula": "Rh2TiIn", "space_group": "Fm-3m", "property": "relaxed structure and formation energy", "method": {"name": "r²SCAN", "program": "dft", "known_error": "On alloys and other crystals with few anions or none in our tests, it missed measured formation enthalpies by 0.05 eV per atom and volumes by 1.5% on average. Its competing phases and elements may have used any of our builds. Put on one zero, their energies agreed within 0.13 meV per atom in nine of ten, but about one magnetic run in fifty ended in another state."}, "notes": ["A learned potential took the relaxation's first steps, and DFT finished it. No distortion of lower symmetry was looked for, except any that an order of spins or orbitals brings, so the crystal may be unstable against one.", "The hull is built from a list of measured and predicted phases of these elements, in the same method. Most of those were relaxed by a learned potential and then loosely by DFT, which in a few left the potential's cell as it was.", "In our tests the cohesive energies of 22 transition metals missed by 0.4 eV per atom on average, and a compound carries its elements' errors in proportion.", "The states at the Fermi level are averaged over about 0.1 eV.", "The formation energy is relative to fcc Rh, ω-Ti (lower in r²SCAN than its usual form) and tetragonal In.", "The relaxed crystal is itself among the listed phases, one from the Materials Project."], "structure": {"cell": {"a": 6.285}, "sites": [["Rh", "8c", 0.25, 0.25, 0.25], ["Ti", "4a", 0, 0, 0], ["In", "4b", 0.5, 0.5, 0.5]], "relaxed_in": "r²SCAN", "before_relaxation": {"source": "a calculated one from the Open Quantum Materials Database", "space_group": "Fm-3m", "cell": {"a": 6.317}, "sites": [["Rh", "8c", 0.25, 0.25, 0.25], ["Ti", "4a", 0, 0, 0], ["In", "4b", 0.5, 0.5, 0.5]]}}, "values": {"formation_energy_eV_per_atom": -0.742, "energy_above_hull_meV_per_atom": 31, "cohesive_energy_eV_per_atom": 5.23, "band_gap_eV": 0.0, "states_at_fermi_level_per_eV_per_atom": 0.84, "unenhanced_sommerfeld_coefficient_mJ_per_K2_per_mol_of_atoms": 1.99, "density_g_per_cm3": 9.86, "volume_Å3_per_atom": 15.52, "magnetic_order": "none", "dimensions_of_bonding": 3, "is_polar": false, "nearest_neighbours_Å": {"Rh–In": 2.72, "Rh–Ti": 2.72}, "neighbours": {"Rh": "4 In at 2.72 Å, 4 Ti at 2.72 Å and 6 Rh at 3.14 Å", "Ti": "8 Rh at 2.72 Å and 6 In at 3.14 Å", "In": "8 Rh at 2.72 Å and 6 Ti at 3.14 Å"}, "lowest_mixture_of_other_formulas": [{"formula": "TiRh3In2", "space_group": "Cmmm", "share_of_atoms": 0.45, "formation_energy_eV_per_atom": -0.678, "structure_is_from": "Alexandria"}, {"formula": "Ti2Rh3In2", "space_group": "R-3m", "share_of_atoms": 0.35, "formation_energy_eV_per_atom": -0.731, "structure_is_from": "Alexandria"}, {"formula": "Ti3Rh5", "space_group": "Pbam", "share_of_atoms": 0.2, "formation_energy_eV_per_atom": -0.838, "structure_is_from": "the Materials Project"}], "energy_above_that_mixture_meV_per_atom": -14}, "notes_on_the_results": {"notes": ["The crystal lies 31 meV per atom above another structure of this formula, one from OQMD in space group I4/mmm. That structure has a formation energy of −0.773 eV per atom and 15.5 Å³ per atom, and is listed with 4 atoms in its primitive cell. On its own mesh of k-points, that structure's gap is zero in r²SCAN.", "No lower state came from starting with parallel or opposed spins. The first, coarse run had moments, which died in the relaxation."]}, "run_times": {"relaxation_and_ground_state": ["The learned potential PET-MAD, first guess at the structure, which DFT may not use (4 atoms): 14 s on 4 vCPUs (Intel Xeon).", "r²SCAN single point, 15 runs: from 5 s (4 atoms, 8×8×8 k-mesh, light settings) to 16 s (8 atoms, 256 k-points, spin-polarised, light settings) on 4 vCPUs (AMD EPYC), summing to 2.4 min.", "r²SCAN relaxation, 3 runs (4 atoms, 4 steps): from 10 s (9×9×9 k-mesh, spin-polarised) to 18 s (15×15×15 k-mesh) on 4 vCPUs (AMD EPYC), summing to 39 s.", "r²SCAN single point with band energies (4 atoms, 9×9×9 k-mesh, bands at 132 k-points): 6 s on 4 vCPUs (AMD EPYC).", "Together these used 13 vCPU-minutes."]}}